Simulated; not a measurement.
{"formula": "Hf", "space_group": "P6_3/mmc", "property": "electron–phonon coupling and superconductivity", "method": {"name": "Harmonic phonons and their coupling to the electrons by linear response in PBEsol, with spin–orbit coupling, and then the isotropic Eliashberg equations, with an assumed μ* of 0.13, the conventional value (arXiv:cond-mat/9604124), which we take at the phonons' root mean square energy", "program": "dft", "known_error": "In our tests on 11 heavy superconductors it gave 0.4 to 3.4 times the measured transition temperatures, and typically 0.8 times."}, "notes": ["The mesh of phonons stands for a supercell 13 Å wide. The electrons' smearing of 0.4 eV, with which the phonons were calculated, can hide a weak charge-density wave. For the sums over the Fermi surface, the phonons and their coupling were interpolated onto a much denser mesh.", "Our own script gets the gap at 0 K, which is Δ and not 2Δ, from the isotropic transition by Mitrović's fit, the coherence length from that gap, and the penetration depth from λ and the plasma energy, as means over directions for a crystal without defects.", "It's in PBEsol since we don't run r²SCAN's linear response with spin–orbit coupling.", "The remaining notes are on the crystal's structure and ground state.", "A crystal with this formula and space group has been made, but this one began from another, predicted structure, and needn't have the same arrangement of atoms."], "caution": "Some of these results are doubtful; see the notes after them.", "values": {"electron_phonon_coupling_lambda": 0.91, "three_lowest_branches_share_of_lambda_percent": 28, "most_strongly_coupled_share_of_the_zone_that_gives_half_of_lambda_percent": 45, "superconducting_temperature_K": 5.7, "superconducting_temperature_at_other_mu_star_K": {"0.10": 7.0, "0.16": 4.5}, "superconducting_temperature_anisotropic_K": 5.9, "superconducting_temperature_by_mcmillans_formula_K": 5.8, "superconducting_temperature_by_allen_and_dynes_formula_K": 6.0, "superconducting_gap_meV": 0.92, "gap_spread_percent": 31, "london_penetration_depth_nm": 58, "coherence_length_nm": 44, "sommerfeld_coefficient_with_phonon_enhancement_mJ_per_K2_per_mol_of_formula_units": 5.8, "states_of_both_spins_at_fermi_level_per_eV_per_atom": 1.3, "plasma_energy_eV": 4.7, "root_mean_square_fermi_speed_1e6_m_per_s": 0.37, "coupling_weighted_logarithmic_mean_phonon_energy_meV": 10, "coupling_weighted_root_mean_square_phonon_energy_meV": 11, "lambda_times_mean_square_phonon_energy_meV2": 110, "phonon_energy_below_which_half_of_lambda_lies_meV": 11, "highest_phonon_energy_meV": 16}, "measured": ["Measured on Hf (hex, P63/mmc): Sommerfeld coefficient 2.16 mJ/(K²·mol of atoms).", "Measured on Hf (hcp, P63/mmc): Sommerfeld coefficient 2.2 mJ/(K²·mol of atoms).", "Measured on Hf (hcp, P63/mmc): electron–phonon coupling constant 0.41 (by McMillan's formula, from Tc and Debye temperature with mu* = 0.17).", "Measured on Hf (hexagonal, P63/mmc): superconducting temperature 0.13 K."], "structure": {"cell": {"a": 3.184, "c": 15.374}, "sites": [["Hf", "2b", 0, 0, 0.25], ["Hf", "4f", "1/3", "2/3", 0.083]], "relaxed_in": "r²SCAN", "starting_structure": "a calculated one from the Alexandria database"}, "ground_state": {"method": "r²SCAN", "program": "dft", "energy_above_hull_meV_per_atom": 65, "magnetic_order": "none"}, "notes_on_the_results": {"notes": ["The values aren't for the structure given, but for the one to which it relaxes again in PBEsol without spin–orbit coupling, where its volume is 3.8% smaller.", "The anisotropic transition temperature is from equations that let the gap vary over the Fermi surface, and follow the density of states away from the Fermi level. At a quarter of that temperature, the middle 90% of the states at the Fermi level have gaps of 0.78 to 1.06 meV, a spread of 31% of their mean.", "With an eighth of the points on the mesh for the Fermi surface, λ comes out within 1%, and the transition within 0.1 K. The full mesh's density of states is within 3% of the converged one. The phonons' own mesh wasn't refined. At q = (0, 0, 0.5) and q = (0.5, 0, 0.5) in the reciprocal axes of the cell that is given, where a distortion would double the primitive cell, the phonons are merely interpolated, so an instability there could be missed.", "The remaining notes are on the crystal's structure and ground state.", "Another structure of this formula, a measured one (COD 1539076) in space group P6_3/mmc too but with its atoms arranged differently, lies 65 meV per atom below the crystal."]}, "run_times": {"this_property": ["PBEsol single point, 2 runs (6 atoms): 5 s (98 k-points) and 9 s (1,024 k-points) on 4 vCPUs (AMD EPYC).", "PBEsol relaxation (6 atoms, 432 k-points, 5 steps): 16 s on 4 vCPUs (Intel Xeon).", "PBEsol+SOC DFPT electron–phonon coupling with its ground state, Boltzmann resistivity and Eliashberg equations (6 atoms, 432 k-points, 16-point q-mesh, 8,192-point fine k- and q-mesh): 79 min on 60 vCPUs (Intel Xeon).", "Together these used 79 vCPU-hours."]}}